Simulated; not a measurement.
{"material": "VCo₂Ga on ZnO(0001)", "family": "contacts to zinc oxide and gallium oxide", "design": {"semiconductor": "ZnO", "face": "(0001)", "contact": "VCo2Ga"}, "name": "VCo₂Ga on ZnO(0001)", "semiconductor": "ZnO", "semiconductor_face": "(0001)", "contact": "VCo2Ga", "contact_structure": "relaxed from COD 1524871", "contact_space_group": "Fm-3m", "spin": "collinear, started from parallel moments", "terminating_element": null, "segregated_element": null, "method": "Periodic cells of alternating semiconductor and contact, each with two interfaces and its own orientation of the contact, which takes the strain. The learned potential PET-MAD chose each cell's endings and arrangement. Our DFT code then relaxed all but the semiconductor's middle in r²SCAN (PAW, 480 eV). A barrier joins r²SCAN's Fermi level to the bulk's HSE06 band edges through the electrostatic potential in that middle, with spin–orbit coupling in the valence edge. It is the named face's, and the interface energy is the mean of that face's and the opposite one's. The interface energy is against the bulk semiconductor and the strained contact, whose strain energy is r²SCAN's, at the chemical potentials given, which are in the middle of any range that is left free, and against the pure element for any added atoms. What any stress in that crystal adds to their difference is taken out. The comparison with measurements doesn't test that strain energy. The interface energy with no reservoir has each cell at the potentials that favour it least, of those that the two crystals allow. A relaxation has settled once its forces are under 0.12 eV/Å and the next step promises under 0.03 eV, or once they are under 0.35 eV/Å and two steps have gained under 0.03 eV.", "check_against_measurements": {"summary": "This method failed its comparison with measurements on such contacts. Against published electron barriers of 28 contacts on ZnO and β-Ga₂O₃, it was 0.57 eV off (root mean square), and 0.28 eV too low on average. The difference between two contacts was 0.75 eV off, which is worse than the 0.25 eV of predicting none, as it makes barriers vary with the metal far more than measured ones do. Compounds and interface energies are unchecked. That comparison came before the search was made to favour stoichiometric faces, and a rerun of most of its cases was still worse than predicting none. The calculated gaps of ZnO and β-Ga₂O₃ are only 2.50 and 4.19 eV, against a measured 3.35 (as quoted in Allen's thesis, University of Canterbury, 2008) and 4.88 (as quoted by Mock et al., Physical Review B 96, 245205, 2017), so hole barriers are probably too low. So these values are this method's, and aren't known to be a real contact's.", "properties": {}}, "notes": ["with one cell, the barrier is that of the arrangement found, and another search could give a different one", "on this polar face the barrier is rough, as the potential's slope in the semiconductor's middle is followed in a straight line to the face", "every interface is clean and at 0 K; the search lets the outer 3 to 4 Å of each crystal mix, which for a reactive metal can take up most or all of the contact, as that may be only 11 Å thick", "the search is short and can miss the lowest arrangement, and the barriers have no image lowering or band bending", "the k-mesh is shifted to leave out the zone's centre, so states at a band's very edge aren't sampled; a negative barrier means that the Fermi level lies in the band, and its size is rough", "VASP supplied the band edges' small steps from the k-mesh to the true extrema, and the spin–orbit shift", "in choosing the cells, any more or less O than a stoichiometric face has was priced at whichever end of the semiconductor's range of chemical potentials favours it least", "the search could add or remove outer atoms, so the element that meets the contact needn't be the one that usually ends this face"], "electron_barrier_eV": null, "hole_barrier_eV": null, "hse06_band_gap_eV": 2.5, "interface_energy_J_per_m2": 0.5, "interface_energy_with_no_reservoir_J_per_m2": 1.6, "values_are": "means over the cells", "cells_without_a_result": 0, "barrier_standard_error_eV": null, "barrier_standard_error_is": null, "chemical_potentials_against_the_elements_eV": {"Zn": -1.64, "O": -1.64, "V": -0.44, "Co": -0.22, "Ga": -0.44}, "cells": [{"contact_face": "(100)", "contact_strains_percent": [-1.9, -5.6], "area_angstrom2": 45.4, "formula": "Co24Ga15O43V15Zn40", "electron_barrier_eV": null, "hole_barrier_eV": null, "interface_energy_J_per_m2": 0.5, "rough_electron_barrier_at_the_opposite_face_eV": null, "k_mesh": [6, 4, 1], "largest_force_eV_per_angstrom": 0.114, "relaxation_settled": true, "thickest_mixed_layer_angstrom": 0.0, "contact_atoms": 54, "contact_atoms_over_3.6_angstrom_from_the_semiconductors": 40, "structure_from_the_learned_potential": {"lattice_angstrom": [[0.0, 5.61, 0.0], [-8.097, -2.805, 0.0], [-0.48, -2.547, 36.445]], "species": ["V", "Ga", "Ga", "V", "Ga", "V", "Co", "Co", "Co", "Co", "Co", "Co", "Ga", "V", "Ga", "Ga", "V", "O", "O", "O", "O", "O", "Zn", "Zn", "Zn", "Zn", "Zn", "O", "O", "O", "O", "O", "Zn", "Zn", "Zn", "Zn", "Zn", "O", "O", "O", "O", "O", "Zn", "Zn", "Zn", "Zn", "Zn", "O", "O", "O", "O", "O", "Zn", "Zn", "Zn", "Zn", "Zn", "O", "O", "O", "O", "O", "Zn", "Zn", "Zn", "Zn", "Zn", "O", "O", "O", "O", "O", "Zn", "Zn", "Zn", "Zn", "Zn", "O", "O", "O", "O", "O", "Zn", "Zn", "Zn", "Zn", "Zn", "Zn", "Zn", "O", "O", "O", "O", "Zn", "Zn", "O", "Zn", "O", "O", "O", "V", "V", "Ga", "V", "Ga", "V", "Ga", "Co", "Co", "Co", "Co", "Co", "Co", "Ga", "V", "V", "V", "Ga", "Ga", "Co", "Co", "Co", "Co", "Co", "Co", "Ga", "Ga", "Ga", "V", "V", "V", "Co", "Co", "Co", "Co", "Co", "Co"], "cartesian_positions_angstrom": [[-1.629, 2.831, -15.724], [-4.405, 2.832, -15.757], [-6.931, 0.026, -15.716], [-6.97, 2.829, -15.689], [-1.632, 0.022, -15.575], [-4.384, 0.023, -15.639], [-0.203, 1.509, -14.256], [-0.202, 4.146, -14.245], [-3.057, 1.525, -14.247], [-3.057, 4.132, -14.24], [-5.689, -1.482, -13.947], [-5.688, 1.528, -13.95], [-1.604, 2.818, -12.775], [-6.836, 0.022, -12.742], [-3.981, 0.031, -12.709], [-7.472, 2.836, -12.67], [-4.402, 2.83, -12.653], [-6.554, -0.006, -10.852], [-4.777, 2.795, -10.797], [-3.323, 0.001, -10.794], [-1.616, 2.82, -10.788], [-8.011, 2.804, -10.776], [-1.63, 4.718, -10.223], [-4.909, -0.941, -10.103], [-6.426, 1.845, -10.099], [-0.051, 1.845, -10.092], [-3.165, 1.824, -10.077], [-1.618, 4.69, -8.247], [-6.46, 1.861, -8.174], [-4.874, -0.94, -8.177], [-0.001, 1.874, -8.165], [-3.229, 1.871, -8.153], [-0.008, 5.599, -7.519], [-3.229, -0.015, -7.514], [-1.615, 2.84, -7.508], [-4.851, 2.801, -7.484], [-6.483, -0.005, -7.479], [-6.479, 0.002, -5.539], [-3.237, -0.001, -5.564], [-4.857, 2.807, -5.543], [-0.002, -0.0, -5.568], [-1.619, 2.813, -5.56], [-0.006, 1.866, -4.891], [-4.854, -0.932, -4.886], [-6.482, 1.874, -4.887], [-1.619, 4.678, -4.888], [-3.234, 1.867, -4.892], [0.0, 1.87, -2.929], [-4.858, -0.935, -2.929], [-6.478, 1.87, -2.929], [-1.619, 4.675, -2.929], [-3.239, 1.87, -2.929], [-6.478, 0.0, -2.296], [-3.239, 0.0, -2.296], [-4.858, 2.805, -2.296], [0.0, 0.0, -2.296], [-1.619, 2.805, -2.296], [-6.478, 0.0, -0.316], [-3.239, 0.0, -0.316], [-4.858, 2.805, -0.316], [0.0, 0.0, -0.316], [-1.619, 2.805, -0.316], [0.0, 1.87, 0.316], [-4.858, -0.935, 0.316], [-6.478, 1.87, 0.316], [-1.619, 4.675, 0.316], [-3.239, 1.87, 0.316], [0.0, 1.87, 2.296], [-4.858, -0.935, 2.296], [-6.478, 1.87, 2.296], [-1.619, 4.675, 2.296], [-3.239, 1.87, 2.296], [-6.478, 0.0, 2.929], [-3.239, 0.0, 2.929], [-4.858, 2.805, 2.929], [0.0, 0.0, 2.929], [-1.619, 2.805, 2.929], [-6.467, 0.019, 4.943], [-3.242, 0.013, 4.904], [-4.876, 2.768, 4.917], [0.023, -0.015, 4.971], [-1.635, 2.819, 4.928], [-0.007, 1.884, 5.455], [-4.842, -0.968, 5.436], [-6.457, 1.863, 5.602], [-1.645, 4.691, 5.512], [-3.249, 1.867, 5.528], [-4.67, 2.879, 8.333], [-6.398, -0.151, 8.017], [-3.219, 1.876, 7.513], [-4.816, -1.048, 7.4], [0.009, 1.923, 7.463], [-1.713, 4.76, 7.525], [-1.6, 2.859, 8.039], [-0.074, 0.038, 7.965], [-6.424, 1.82, 7.744], [-3.356, 0.044, 8.17], [-4.836, 0.41, 9.632], [-7.664, -2.609, 9.838], [-1.95, 3.052, 9.922], [-6.252, 1.732, 9.981], [-4.785, 0.313, 11.47], [-7.483, 0.248, 11.57], [-2.081, 3.086, 11.589], [-4.799, 3.132, 11.408], [-7.589, -2.518, 11.626], [-2.141, 0.279, 11.703], [-0.752, 1.751, 13.128], [-6.136, -1.138, 13.041], [-6.138, 1.715, 13.011], [-3.505, 1.751, 13.061], [-0.752, 4.438, 13.121], [-3.507, -1.197, 13.073], [-7.484, -2.519, 14.622], [-2.135, 0.284, 14.614], [-4.846, 3.069, 14.635], [-7.45, 0.302, 14.641], [-4.822, 0.286, 14.602], [-2.132, 3.087, 14.636], [-6.155, -1.111, 16.214], [-3.454, 1.662, 16.138], [-0.772, 4.508, 16.102], [-0.773, 1.671, 16.101], [-6.156, 1.68, 16.239], [-3.454, -1.097, 16.126], [-7.56, 0.282, 17.686], [-4.762, 3.093, 17.685], [-2.107, 0.282, 17.74], [-2.106, 3.09, 17.699], [-7.568, -2.52, 17.689], [-4.76, 0.28, 17.701], [-6.162, 1.697, 19.122], [-3.453, -1.166, 19.315], [-0.765, 1.716, 19.315], [-0.766, 4.461, 19.316], [-6.163, -1.129, 19.123], [-3.453, 1.732, 19.306]]}, "structure_relaxed_in_r2scan": {"lattice_angstrom": [[0.0, 5.61, 0.0], [-8.097, -2.805, 0.0], [-0.512, -2.509, 36.267]], "species": ["V", "Ga", "Ga", "V", "Ga", "V", "Co", "Co", "Co", "Co", "Co", "Co", "Ga", "V", "Ga", "Ga", "V", "O", "O", "O", "O", "O", "Zn", "Zn", "Zn", "Zn", "Zn", "O", "O", "O", "O", "O", "Zn", "Zn", "Zn", "Zn", "Zn", "O", "O", "O", "O", "O", "Zn", "Zn", "Zn", "Zn", "Zn", "O", "O", "O", "O", "O", "Zn", "Zn", "Zn", "Zn", "Zn", "O", "O", "O", "O", "O", "Zn", "Zn", "Zn", "Zn", "Zn", "O", "O", "O", "O", "O", "Zn", "Zn", "Zn", "Zn", "Zn", "O", "O", "O", "O", "O", "Zn", "Zn", "Zn", "Zn", "Zn", "Zn", "Zn", "O", "O", "O", "O", "Zn", "Zn", "O", "Zn", "O", "O", "O", "V", "V", "Ga", "V", "Ga", "V", "Ga", "Co", "Co", "Co", "Co", "Co", "Co", "Ga", "V", "V", "V", "Ga", "Ga", "Co", "Co", "Co", "Co", "Co", "Co", "Ga", "Ga", "Ga", "V", "V", "V", "Co", "Co", "Co", "Co", "Co", "Co"], "cartesian_positions_angstrom": [[-1.618, 2.832, -15.671], [-4.38, 2.832, -15.682], [-6.955, 0.027, -15.685], [-7.033, 2.831, -15.644], [-1.616, 0.026, -15.581], [-4.301, 0.026, -15.648], [-0.206, 1.518, -14.221], [-0.209, 4.144, -14.218], [-3.028, 1.516, -14.227], [-3.026, 4.145, -14.224], [-5.664, -1.37, -14.017], [-5.666, 1.424, -14.018], [-1.623, 2.818, -12.762], [-6.901, 0.026, -12.717], [-3.895, 0.031, -12.686], [-7.426, 2.836, -12.689], [-4.444, 2.827, -12.72], [-6.557, -0.004, -10.836], [-4.787, 2.801, -10.842], [-3.343, 0.002, -10.768], [-1.623, 2.82, -10.779], [-7.995, 2.807, -10.773], [-1.619, 4.726, -10.251], [-4.924, -0.958, -10.1], [-6.418, 1.846, -10.097], [-0.059, 1.842, -10.091], [-3.186, 1.844, -10.093], [-1.619, 4.694, -8.254], [-6.455, 1.859, -8.167], [-4.881, -0.946, -8.169], [-0.003, 1.874, -8.154], [-3.238, 1.875, -8.157], [-0.01, 5.597, -7.528], [-3.23, -0.012, -7.53], [-1.62, 2.844, -7.521], [-4.85, 2.8, -7.478], [-6.486, -0.006, -7.478], [-6.481, -0.001, -5.528], [-3.239, -0.003, -5.565], [-4.859, 2.804, -5.528], [-0.004, -0.003, -5.563], [-1.622, 2.812, -5.558], [-0.01, 1.865, -4.901], [-4.854, -0.931, -4.894], [-6.486, 1.874, -4.894], [-1.622, 4.677, -4.898], [-3.233, 1.865, -4.901], [0.0, 1.87, -2.929], [-4.858, -0.935, -2.929], [-6.478, 1.87, -2.929], [-1.619, 4.675, -2.929], [-3.239, 1.87, -2.929], [-6.478, 0.0, -2.296], [-3.239, 0.0, -2.296], [-4.858, 2.805, -2.296], [0.0, 0.0, -2.296], [-1.619, 2.805, -2.296], [-6.478, 0.0, -0.316], [-3.239, 0.0, -0.316], [-4.858, 2.805, -0.316], [0.0, 0.0, -0.316], [-1.619, 2.805, -0.316], [0.0, 1.87, 0.316], [-4.858, -0.935, 0.316], [-6.478, 1.87, 0.316], [-1.619, 4.675, 0.316], [-3.239, 1.87, 0.316], [0.0, 1.87, 2.296], [-4.858, -0.935, 2.296], [-6.478, 1.87, 2.296], [-1.619, 4.675, 2.296], [-3.239, 1.87, 2.296], [-6.478, 0.0, 2.929], [-3.239, 0.0, 2.929], [-4.858, 2.805, 2.929], [0.0, 0.0, 2.929], [-1.619, 2.805, 2.929], [-6.468, 0.015, 4.924], [-3.235, 0.004, 4.888], [-4.875, 2.755, 4.905], [0.025, -0.019, 4.956], [-1.63, 2.82, 4.917], [-0.002, 1.882, 5.478], [-4.84, -0.973, 5.433], [-6.457, 1.857, 5.627], [-1.64, 4.691, 5.537], [-3.242, 1.858, 5.533], [-4.683, 2.834, 8.274], [-6.378, -0.168, 8.046], [-3.196, 1.846, 7.506], [-4.808, -1.071, 7.387], [0.014, 1.93, 7.479], [-1.722, 4.764, 7.536], [-1.594, 2.857, 8.074], [-0.09, 0.045, 8.017], [-6.452, 1.808, 7.712], [-3.382, 0.03, 8.21], [-4.899, 0.412, 9.635], [-7.571, -2.579, 9.844], [-2.032, 3.103, 9.91], [-6.228, 1.738, 9.99], [-4.799, 0.315, 11.535], [-7.512, 0.309, 11.69], [-2.102, 3.121, 11.584], [-4.812, 3.131, 11.559], [-7.587, -2.452, 11.66], [-2.152, 0.318, 11.723], [-0.79, 1.745, 13.146], [-6.158, -1.093, 13.104], [-6.167, 1.745, 13.066], [-3.496, 1.736, 13.103], [-0.778, 4.534, 13.126], [-3.493, -1.115, 13.114], [-7.524, -2.48, 14.61], [-2.141, 0.323, 14.635], [-4.831, 3.124, 14.614], [-7.516, 0.328, 14.626], [-4.827, 0.325, 14.595], [-2.137, 3.131, 14.616], [-6.175, -1.077, 16.107], [-3.48, 1.724, 16.112], [-0.783, 4.531, 16.108], [-0.783, 1.728, 16.104], [-6.177, 1.724, 16.109], [-3.482, -1.08, 16.11], [-7.533, 0.322, 17.605], [-4.827, 3.128, 17.608], [-2.128, 0.323, 17.63], [-2.131, 3.128, 17.612], [-7.534, -2.48, 17.603], [-4.822, 0.322, 17.605], [-6.179, 1.724, 19.085], [-3.483, -1.093, 19.135], [-0.777, 1.74, 19.133], [-0.777, 4.515, 19.131], [-6.178, -1.078, 19.087], [-3.483, 1.74, 19.134]]}}], "notes_on_the_results": {"why_null": "Values of electron_barrier_eV, hole_barrier_eV, barrier_standard_error_eV, barrier_standard_error_is and rough_electron_barrier_at_the_opposite_face_eV that aren't known to be sound are left out.", "notes": ["the search could add or remove atoms at the chemical potentials given, as if from a reservoir, and the interface energy includes what that gained; had the two crystals been their only source, with pure elements left over, the same cells would give 1.60 J/m², or less if those elements reacted in turn", "the learned potential has no spin; in r²SCAN the moments were started parallel, and some may have turned over; no other start was tried, though another order may lie lower, and the real crystal may be antiferromagnetic or nonmagnetic"]}, "run_times": ["structure search with the learned potential PET-MAD, 2 runs (137 to 200 atoms): 563 to 836 s each on 16 vCPUs (AMD EPYC).", "r²SCAN relaxation in our DFT code (137 atoms): 1,196 s on 16 vCPUs (Intel Xeon).", "r²SCAN single point in our DFT code (137 atoms): 3,532 s on 60 vCPUs (Intel Xeon).", "r²SCAN relaxation of the bulk contact, strained and unstrained, in our DFT code (4 atoms): 314 s on 4 vCPUs (Intel Xeon)."]}